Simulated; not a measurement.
{"formula": "Sc6CAs2", "space_group": "P2_1/c", "property": "electric field gradients and quadrupole couplings", "method": {"name": "r²SCAN", "program": "dft", "known_error": "In our tests on 74 crystals, none a known magnet or with a U, 83 quadrupole couplings lay typically 10% from the measured ones, but small ones can be far off, and in four salts with nearly degenerate d orbitals Fe's Mössbauer splittings were mostly 1.6 to 3 times too large."}, "notes": ["The gradients are for atoms at rest. Vzz is the tensor's principal value of largest size. A coupling is the size of eQVzz/h, for the isotope's tabulated quadrupole moment Q (Stone, IAEA, INDC(NDS)-0833, 2021). A site's number counts its element's sites in the structure's order.", "The gradients are those of the magnetic state, whose order, uneven filling of the orbitals or slight distortion can give a site a gradient or an asymmetry that the structure's symmetry forbids. Where it makes a site's atoms differ, the largest is given. An NQR line leaves out the hyperfine field of that order, which would split it."], "caution": "Some of these results are doubtful; see the notes after them.", "structure": {"cell": {"a": 5.846, "b": 6.967, "c": 10.244, "beta": 122.6}, "sites": [["Sc", "4e", 0.1247, 0.03, 0.2491], ["Sc", "4e", 0.1948, 0.7008, 0.0515], ["Sc", "4e", 0.3748, 0.1682, 0.0501], ["C", "2a", 0, 0, 0], ["As", "4e", 0.3169, 0.1141, 0.7502]], "relaxed_in": "r²SCAN", "starting_structure": "a calculated one from the Alexandria database"}, "values": {"sites": {"Sc1": {"Vzz_1e21_V_per_m2": 3.84, "asymmetry": 0.92, "isotope": "45Sc", "quadrupole_coupling_size_MHz": 20.4, "highest_NQR_line_MHz": 3.98}, "Sc2": {"Vzz_1e21_V_per_m2": -3.8, "asymmetry": 0.39, "isotope": "45Sc", "quadrupole_coupling_size_MHz": 20.2, "highest_NQR_line_MHz": 4.27}, "Sc3": {"Vzz_1e21_V_per_m2": -3.44, "asymmetry": 0.2, "isotope": "45Sc", "quadrupole_coupling_size_MHz": 18.3, "highest_NQR_line_MHz": 3.91}, "C": {"Vzz_1e21_V_per_m2": -0.49, "asymmetry": 0.82}, "As": {"Vzz_1e21_V_per_m2": -5.85, "asymmetry": 0.27, "Vzz_axis": "at 33° to its shortest bond (to Sc)", "isotope": "75As", "quadrupole_coupling_size_MHz": 44.0, "highest_NQR_line_MHz": 22.3}}}, "ground_state": {"method": "r²SCAN", "program": "dft", "energy_above_hull_meV_per_atom": 1, "magnetic_order": "ferromagnetic"}, "notes_on_the_results": {"notes": ["By Löwdin's projections, As's p orbital along the axis of Vzz holds 1.41 electrons, and the two across it 1.37 each on average. These counts move charge from anions to cations, so they compare only between sites with like neighbours, and to about 0.03 electron. In our tests an imbalance of under 0.2 electron followed the gradient poorly.", "At Sc1, Sc2, Sc3 and C, a coarser mesh of k-points may change the gradient by up to a quarter, or by 0.04 × 10²¹ V/m² where it is small.", "Where the asymmetry is near 1, Vzz's sign and axis say little.", "The remaining notes are on the crystal's structure and ground state.", "DFT often gives a metal weak moments that the real one lacks, so this one's may not be real."]}, "run_times": {"this_property": ["r²SCAN single point with electric field gradients, 2 runs (18 atoms, spin-polarised): 81 s (240 k-points) and 2.5 min (560 k-points) on 16 vCPUs (AMD EPYC).", "r²SCAN single point (18 atoms, 240 k-points, spin-polarised): 1.9 min on 16 vCPUs (AMD EPYC).", "Together these used 91 vCPU-minutes."]}}